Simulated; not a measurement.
{"formula": "YScSe3", "space_group": "C2/m", "property": "point defect", "of": {"defect": "interstitial Y"}, "method": {"name": "r²SCAN+rVV10 supercell at one k-point, searched from several starting structures in PBEsol, corrected for its size, and set against HSE06's band edges", "program": "VASP 6.6.1, with our DFT code for the band edges and the permittivity, and pydefect 0.10.1 for the correction"}, "notes": ["Charges from +3 to +1 were calculated, in a supercell of 50 atoms whose images lie 11.0 Å apart. There, at one mean-value k-point, away from Γ, VASP relaxed seven defect structures with PBEsol, and then, with r²SCAN+rVV10, the best at each charge that the defect held. A relaxation stops, often at its first step in the second functional, once it is predicted to gain under 4 meV more in the first or 8 meV in the second, and that gain is counted. One that runs out of steps may have up to 50 meV left. The size correction (after Kumagai and Oba) uses a static permittivity of 18 to 26 by axis."], "caution": "Some of these results are doubtful; see the notes after them.", "values": {"host_band_gap_eV": 1.44, "stable_charges": [3, 2, 1], "further_charges_may_be_stable": true, "transition_levels": [{"charges": "+3/+2", "above_valence_band_eV": 1.3, "below_conduction_band_eV": 0.14}, {"charges": "+2/+1", "above_valence_band_eV": null, "below_conduction_band_eV": null}], "formation_energy_with_fermi_level_at_valence_band_top_eV": {"+3": -3.48, "+2": -2.18, "+1": null}, "formation_energy_with_fermi_level_in_mid_gap_eV": -1.32, "growth_for_these_energies": {"favours_the_defect": "most", "chemical_potentials_from_elements_at_0_K_eV": {"Y": -2.6}, "in_equilibrium_with": ["the phases into which the crystal would decompose, in its place", "solid Sc₂Se₃ from the Materials Project", "solid Y₂Se₃ from the Materials Project", "solid Sc₃Se₄ (structure by analogy)"]}, "opposite_growth": {"chemical_potentials_from_elements_at_0_K_eV": {"Y": -5.13}, "in_equilibrium_with": ["the phases into which the crystal would decompose, in its place", "solid Y₂Se₃ from the Materials Project", "solid Y₈Se₁₅ (structure by analogy)"], "adds_to_formation_energy_eV": 2.53}, "unpaired_electrons": {"+3": 0, "+2": 1}}, "structure": {"cell": {"a": 6.822, "b": 12.063, "c": 6.68, "beta": 109.79}, "sites": [["Y", "4g", 0, 0.3318, 0], ["Sc", "2a", 0, 0, 0], ["Sc", "2d", 0, 0.5, 0.5], ["Se", "4i", 0.25, 0, 0.743], ["Se", "8j", 0.244, 0.156, 0.2535]], "relaxed_in": "r²SCAN+rVV10", "starting_structure": "a calculated one from the Alexandria database"}, "ground_state": {"method": "r²SCAN+rVV10", "program": "our DFT code", "energy_above_hull_meV_per_atom": 25, "magnetic_order": "none"}, "notes_on_the_results": {"notes": ["Aligned by the mean electrostatic potential, HSE06's valence-band top lies 0.22 eV below r²SCAN+rVV10's, and its conduction-band bottom 0.23 eV above r²SCAN+rVV10's, whose gap is 0.99 eV with the supercell's settings. Unless it is said below, a deep level stays put while those edges move, so its depth changes by that edge's shift.", "The level (+2/+1) isn't given: a further electron may well be held like the one before it, but this method can't show how deeply. It isn't known whether the defect can turn negative. At a charge of +2 the electron has a wide orbital made of the band's own states, so that electron's energy is counted from the conduction-band bottom, and moves with it from r²SCAN to HSE06.", "At a charge of +3, it has 6 Se at 2.76 to 2.85 Å. At a charge of +2, with one unpaired electron and 62% of the atoms' spin on five Sc and two Y, it has 6 Se at 2.76 to 2.86 Å.", "These energies put the crystal 25 meV per atom above its competing phases of other formulas, which is within the functional's error, so it is taken as level with them, which narrows the chemical potentials' range or fixes them. From its element at 0 K, whatever else that would form, it costs 2.60 eV less.", "These further numbers aren't settled. By r²SCAN+rVV10's own states, at +3, +2 and +1, (+2/+1) lies 0.00 eV inside the conduction band. A carrier in a wide orbital is counted from its band edge there, and moves with it from r²SCAN to HSE06. The energy of so spread an electron depends on the cell. At its one k-point, the perfect crystal's lowest empty level lies 0.31 eV above the conduction-band bottom.", "Whether a charge more negative than +1 is stable isn't known, since that turns on an energy that this method can't give.", "These numbers aren't settled, and are only for information. With the Fermi level at the valence-band top, the formation energy came out at −0.79 eV or less at a charge of +1 and 0.64 eV or less at 0. A bound isn't a run's energy, but that of the next charge with a weakly bound carrier added.", "With the Fermi level less than 1.16 eV above the valence-band top its energy is below zero, so it would form until it had pushed the Fermi level back.", "Each charge's spin was chosen at a k-point that splits degenerate levels, and in PBEsol unless another came close there, so a higher one may be the true one. Only its likeliest places were calculated, so a lower one may have been missed. Only the nearest neighbours are listed, so longer bonds may be left out. Where Y has a partly filled d shell, its levels are less sure, since r²SCAN misplaces such a shell.", "The remaining notes are on the crystal's structure and ground state.", "At its size, the gap in r²SCAN+rVV10 is typically 20 to 40% too narrow, by our tests, and can be under half the real one."], "on_the_method": {"known_error": "This sort of defect wasn't checked systematically, but donors' levels deeper than 0.1 eV were 0.4 eV from measured ones on average, and anion vacancies' 0.6 eV; formation energies were 0.5 eV off for Schottky and Frenkel pairs, nearly all in halides, and a like calculation of neutral oxygen vacancies was 0.8 eV off."}}, "run_times": {"this_property": ["Our DFT code, r²SCAN single point, 2 runs (10 atoms): 8 s (36 k-points) and 21 s (180 k-points) on 4 vCPUs (AMD EPYC).", "Our DFT code, r²SCAN single point with band energies, 3 runs (10 atoms): from 12 s (80 k-points, bands at 4 k-points) to 25 s (36 k-points, bands at 68 k-points) on 4 vCPUs (AMD EPYC), summing to 50 s.", "Our DFT code, HSE06 single point (10 atoms, 4×4×4 k-mesh): 78 s on 16 vCPUs (AMD EPYC).", "Our DFT code, r²SCAN DFPT Γ-point phonons, permittivity and Born charges with their ground state (10 atoms, 4×4×4 k-mesh, further k-points of its own for the field's response): 65 s on 16 vCPUs (AMD EPYC).", "pydefect, finite-size charge corrections, 10 runs: 2 to 3 s each on 4 vCPUs, summing to 24 s.", "Its runs, timed or not, include those on the perfect crystal, and any on an element, but not those behind its hull of competing phases."]}}